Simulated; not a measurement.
{"formula": "CaLaFeCrO6", "space_group": "Pc", "property": "effective masses", "method": {"name": "r²SCAN+U without spin–orbit coupling or phonons, as the bare bands' conductivity masses, averaged over each edge's carriers at 300 K", "program": "The DFT code and BoltzTraP2 26.3.1"}, "notes": ["A carrier's mass is the harmonic mean over directions.", "The distance to the next band is the least at one k-point, among the states within 0.1 eV of the edge.", "The moments are held in their order, which a real crystal may have lost at 300 K. Another order, even of nearly the same energy, can halve or double a heavy mass.", "These masses can depend strongly on the U, and with the same U two codes differed by a quarter in one of our tests. Real carriers in such a crystal may hop as small polarons, which are left out.", "The remaining notes are on the crystal's structure and ground state.", "In our tests on oxides, the gap in r²SCAN with a U missed measured ones by 0.5 eV on average, and was about as often too wide as too narrow.", "r²SCAN+U can choose the wrong magnetic order, or give one to a crystal that really has none."], "caution": "Some of these results are doubtful; see the notes after them.", "structure": {"cell": {"a": 5.451, "b": 5.467, "c": 9.368, "beta": 125.39}, "sites": [["Ca", "2a", 0, 0.2116, 0], ["La", "2a", 0.4827, 0.276, 0.4988], ["Fe", "2a", 0.2385, 0.252, 0.7492], ["Cr", "2a", 0.739, 0.249, 0.2488], ["O", "2a", 0.0549, 0.0301, 0.2865], ["O", "2a", 0.4151, 0.4623, 0.2087], ["O", "2a", 0.4957, 0.0224, 0.7173], ["O", "2a", 0.575, 0.2616, 0.0086], ["O", "2a", 0.9188, 0.2358, 0.4933], ["O", "2a", 0.9873, 0.4737, 0.7909]], "relaxed_in": "r²SCAN+U (U = 2.5 eV on Fe and 1 eV on Cr)", "starting_structure": "a calculated one from the Materials Project"}, "values": {"electron_mass_mₑ": 17, "electron_masses_by_direction_mₑ": {"at 11° from c": 9.5, "along b": 22, "at 11° from the normal to the bc plane": 34}, "electron_density_of_states_mass_mₑ": 12, "effective_density_of_conduction_states_at_300_K_per_cm3": 1e+21, "distance_to_the_next_conduction_band_of_its_spin_eV": 0.0, "hole_mass_mₑ": 4.7, "hole_masses_by_direction_mₑ": {"along b": 3.7, "at 12° from a": 4.2, "at 12° from the normal to the ab plane": 7.8}, "hole_density_of_states_mass_mₑ": 5.7, "effective_density_of_valence_states_at_300_K_per_cm3": 3.4e+20, "distance_to_the_next_valence_band_of_its_spin_eV": 0.0}, "ground_state": {"method": "r²SCAN+U", "program": "dft", "energy_above_hull_meV_per_atom": 30, "magnetic_order": "antiferromagnetic"}, "notes_on_the_results": {"notes": ["The gap of these bands, 0.92 eV, is well under HSE06's, 2.17, but HSE06 can overstate the gaps of such compounds, so either may be the nearer.", "The magnetic cell is twice as large as the crystal's primitive cell. That folds the bands, so the next band can be the same one, brought from another wavevector."], "on_the_method": {"known_error": "We have no test on magnets or on bands as narrow as its electrons' and holes', whose masses depend strongly on the functional and the U, and whose real carriers often hop as small polarons."}}, "run_times": {"this_property": ["r²SCAN+U single point with band energies, 8 runs (40 atoms, 96 k-points, spin-polarised): from 93 s (bands at 2 k-points) to 6.9 min (bands at 269 k-points) on 16 vCPUs (AMD EPYC), summing to 36 min.", "BoltzTraP2, band interpolation and Boltzmann transport (40 atoms, 18 bands, 444 irreducible k-points): 7 s on 4 vCPUs (Intel Xeon).", "Together these used 9.6 vCPU-hours."]}}